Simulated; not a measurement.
{"formula": "NaCuCd2F8", "space_group": "Cmmm", "property": "electric field gradients and quadrupole couplings", "method": {"name": "r²SCAN", "program": "dft", "known_error": "In our tests on 74 crystals, none a known magnet or with a U, 83 quadrupole couplings lay typically 10% from the measured ones, but small ones can be far off, and in four salts with nearly degenerate d orbitals Fe's Mössbauer splittings were mostly 1.6 to 3 times too large."}, "notes": ["The gradients are for atoms at rest. Vzz is the tensor's principal value of largest size. A coupling is the size of eQVzz/h, for the isotope's tabulated quadrupole moment Q (Stone, IAEA, INDC(NDS)-0833, 2021). A site's number counts its element's sites in the structure's order.", "The gradients are those of the magnetic state, whose order, uneven filling of the orbitals or slight distortion can give a site a gradient or an asymmetry that the structure's symmetry forbids. Where it makes a site's atoms differ, the largest is given. An NQR line leaves out the hyperfine field of that order, which would split it.", "The remaining notes are on the crystal's structure and ground state.", "r²SCAN can choose the wrong magnetic order, or give one to a crystal that really has none."], "caution": "Some of these results are doubtful; see the notes after them.", "values": {"sites": {"Na": {"Vzz_1e21_V_per_m2": -1.98, "asymmetry": 0.84, "isotope": "23Na", "quadrupole_coupling_size_MHz": 4.99, "highest_NQR_line_MHz": 2.77}, "Cu": {"Vzz_1e21_V_per_m2": 3.06, "asymmetry": 0.09, "Vzz_axis": "along a (towards a neighbouring F)", "isotope": "63Cu", "quadrupole_coupling_size_MHz": 16.3, "highest_NQR_line_MHz": 8.15}, "Cd": {"Vzz_1e21_V_per_m2": -3.48, "asymmetry": 0.32}, "F1": {"Vzz_1e21_V_per_m2": 5.43, "asymmetry": 0.93}, "F2": {"Vzz_1e21_V_per_m2": 13.4, "asymmetry": 0.61}, "F3": {"Vzz_1e21_V_per_m2": 14.4, "asymmetry": 0.28}}}, "structure": {"cell": {"a": 6.941, "b": 6.958, "c": 6.798}, "sites": [["Na", "2a", 0, 0, 0], ["Cu", "2d", 0, 0, 0.5], ["Cd", "4l", 0, 0.5, 0.2531], ["F", "4g", 0.3075, 0, 0], ["F", "4h", 0.2771, 0, 0.5], ["F", "8n", 0, 0.184, 0.2955]], "relaxed_in": "r²SCAN", "starting_structure": "a calculated one from the Alexandria database"}, "ground_state": {"method": "r²SCAN", "program": "dft", "energy_above_hull_meV_per_atom": 33, "magnetic_order": "antiferromagnetic"}, "notes_on_the_results": {"notes": ["By Löwdin's projections, Cu's d orbitals hold 8.77 electrons, and dxy + dx²−y² − (dxz + dyz)/2 − dz² is +0.02, with z along the axis of Vzz. These counts move charge from anions to cations, so they compare only between sites with like neighbours, and to about 0.03 electron. A positive imbalance makes Vzz more positive, but uneven p orbitals, which aren't counted, often outweigh it.", "Where the asymmetry is near 1, Vzz's sign and axis say little.", "The remaining notes are on the crystal's structure and ground state.", "Without a U, the gap in r²SCAN of a compound with moments on an open d shell can be several times too narrow."]}, "run_times": {"this_property": ["r²SCAN single point with electric field gradients (24 atoms, 128 k-points, spin-polarised): 31 s on 16 vCPUs (Intel Xeon).", "r²SCAN single point (24 atoms, 128 k-points, spin-polarised): 36 s on 16 vCPUs (Intel Xeon).", "Together these used 18 vCPU-minutes."]}}